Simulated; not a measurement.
{"formula": "Sc4Ag3Ga2", "space_group": "C2/m", "property": "plasma frequency and Fermi velocity", "method": {"name": "r²SCAN", "program": "The DFT code and BoltzTraP2 26.3.1", "known_error": "In our tests on 28 metals, its plasma frequencies missed the measured ones by 13% in the median and were mostly too high, most of all in the magnets Fe and FeSn, at 1.7 and 2.6 times the measured."}, "notes": ["BoltzTraP2 interpolated the bands from 9599 irreducible k-points. The sums over the Fermi surface are at 300 K, without spin–orbit coupling. The plasma frequency is Drude's, unscreened. All electrons are taken to have one mean free path λ, which isn't calculated. Correlations that make electrons heavier are left out.", "These are the figures of the magnetic order that is given, and can change much with that order.", "The remaining notes are on the crystal's structure and ground state.", "r²SCAN can give a metal moments that are too large, or that the real one lacks, and can choose the wrong order."], "structure": {"cell": {"a": 8.258, "b": 4.752, "c": 8.802, "beta": 90.45}, "sites": [["Sc", "4i", 0.0014, 0, 0.3268], ["Sc", "4i", 0.3339, 0, 0.1149], ["Ag", "2a", 0, 0, 0], ["Ag", "4i", 0.3336, 0, 0.4585], ["Ga", "4i", 0.3317, 0, 0.7746]], "relaxed_in": "r²SCAN", "starting_structure": "a calculated one from the Alexandria database"}, "values": {"plasma_frequency_eV": 3.1, "rms_fermi_velocity_1e5_m_per_s": 3.26, "resistivity_times_mean_free_path_1e-16_ohm_m2": 17.8, "lowest_plasma_frequency_eV": 2.67, "highest_plasma_frequency_eV": 3.78, "resistivity_times_mean_free_path_along_best_axis_1e-16_ohm_m2": 12.1, "resistivity_times_mean_free_path_along_worst_axis_1e-16_ohm_m2": 23.5}, "ground_state": {"method": "r²SCAN", "program": "dft", "energy_above_hull_meV_per_atom": 107, "magnetic_order": "antiferromagnetic"}, "notes_on_the_results": {"notes": ["The plasma frequency is 3.78 eV at 7° from c, 2.72 at 7° from the normal to the bc plane and 2.67 along b, with a root mean square of 3.10. On their own k-mesh, these sums have 0.66 states per eV and atom at the Fermi level.", "The resistivity times λ is 12.1 × 10⁻¹⁶ Ω m² at 6° from c, 23.0 at 6° from the normal to the bc plane and 23.5 along b, with a harmonic mean of 17.8.", "The remaining notes are on the crystal's structure and ground state.", "The crystal's structure is within 0.1 Å of space group P-3m1."]}, "run_times": {"this_property": ["r²SCAN single point with band energies, 34 runs (18 atoms, 270 k-points, spin-polarised): from 56 s (bands at 405 k-points) to 5.4 min (bands at 565 k-points) on 16 vCPUs, summing to 68 min.", "BoltzTraP2, band interpolation and Boltzmann transport, 4 runs (18 atoms): from 4 s (24 bands, 70 irreducible k-points) to 11 s (24 bands, 1,216 irreducible k-points) on 4 vCPUs (AMD EPYC), summing to 24 s.", "BoltzTraP2, band interpolation and Boltzmann transport, 2 runs (18 atoms, 24 bands): 35 s (3,374 irreducible k-points) and 4.9 min (9,599 irreducible k-points) on 32 vCPUs.", "Together these used 21 vCPU-hours."]}}